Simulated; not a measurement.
{"formula": "Sc3Nb3Ru10B4", "space_group": "Amm2", "property": "Mössbauer parameters", "of": {"nucleus": "99Ru"}, "method": {"name": "r²SCAN", "program": "dft", "known_error": "In our tests its isomer shifts missed 11 measured ones by 0.06 mm/s on average, of a range of 1.9."}, "notes": ["The parameters are for atoms at rest. Velocities are for the γ ray of 89.4 keV. The coupling is eQVzz, for the excited level's tabulated quadrupole moment Q of +231 mb (Stone, IAEA, INDC(NDS)-0833, 2021). A site's number counts its element's sites in the structure's order.", "The isomer shift is against Ru metal, from the density at the nucleus by a straight line that is fitted to the measured shifts of 11 sites. Four of those are complex ions, which we calculated in salts of our own choice. We haven't compared this nucleus's calculated couplings with measured ones.", "Where the asymmetry is near 1, the signs and Vzz's axis say little."], "caution": "Some of these results are doubtful; see the notes after them.", "values": {"sites": {"Ru1": {"isomer_shift_mm_per_s": -0.14, "quadrupole_coupling_mm_per_s": -0.6, "Vzz_1e21_V_per_m2": -7.72, "asymmetry": 0.55, "Vzz_axis": "along c"}, "Ru2": {"isomer_shift_mm_per_s": -0.12, "quadrupole_coupling_mm_per_s": -0.69, "Vzz_1e21_V_per_m2": -8.94, "asymmetry": 0.21, "Vzz_axis": "along b"}, "Ru3": {"isomer_shift_mm_per_s": -0.11, "quadrupole_coupling_mm_per_s": -0.35, "Vzz_1e21_V_per_m2": -4.47, "asymmetry": 0.37, "Vzz_axis": "at 51° to its shortest bond (to B)"}, "Ru4": {"isomer_shift_mm_per_s": -0.13, "quadrupole_coupling_mm_per_s": 0.15, "Vzz_1e21_V_per_m2": 1.95, "asymmetry": 0.92, "Vzz_axis": "along a"}, "Ru5": {"isomer_shift_mm_per_s": -0.13, "quadrupole_coupling_mm_per_s": 0.26, "Vzz_1e21_V_per_m2": 3.3, "asymmetry": 0.58, "Vzz_axis": "along a"}, "Ru6": {"isomer_shift_mm_per_s": -0.14, "quadrupole_coupling_mm_per_s": -0.08}}, "mean_isomer_shift_mm_per_s": -0.13}, "structure": {"cell": {"a": 3.057, "b": 13.283, "c": 13.306}, "sites": [["Sc", "2a", 0, 0, 0], ["Sc", "4d", 0, 0.1743, 0.3244], ["Nb", "2a", 0, 0, 0.6507], ["Nb", "4d", 0, 0.2476, 0.0734], ["Ru", "2b", 0.5, 0, 0.3272], ["Ru", "2b", 0.5, 0, 0.8197], ["Ru", "4e", 0.5, 0.1028, 0.5082], ["Ru", "4e", 0.5, 0.1056, 0.1485], ["Ru", "4e", 0.5, 0.1734, 0.7157], ["Ru", "4e", 0.5, 0.1767, 0.9288], ["B", "2a", 0, 0, 0.2047], ["B", "2a", 0, 0, 0.4458], ["B", "4d", 0, 0.1226, 0.8237]], "relaxed_in": "r²SCAN", "starting_structure": "a calculated one from the Materials Project"}, "ground_state": {"method": "r²SCAN", "program": "dft", "energy_above_hull_meV_per_atom": 4, "magnetic_order": "none"}, "notes_on_the_results": {"notes": ["At Ru3, a coarser mesh of k-points changes the quadrupole coupling by 0.02 mm/s.", "At Ru4, a coarser mesh of k-points changes the quadrupole coupling by 0.03 mm/s.", "At Ru5, a coarser mesh of k-points changes the quadrupole coupling by 0.02 mm/s.", "At Ru6, a coarser mesh of k-points changes the quadrupole coupling by 0.03 mm/s.", "So its gradient, in 10²¹ V/m², isn't given as a value: Vzz = −1.01 at 57° to its shortest bond (to B) and η = 0.92.", "By Löwdin's projections, Ru1's d orbitals hold 7.33 electrons, and dxy + dx²−y² − (dxz + dyz)/2 − dz² is +0.23, with z along the axis of Vzz; Ru2's d orbitals hold 7.26 electrons, and dxy + dx²−y² − (dxz + dyz)/2 − dz² is +0.12, with z along the axis of Vzz; Ru3's d orbitals hold 7.29 electrons, and dxy + dx²−y² − (dxz + dyz)/2 − dz² is +0.01, with z along the axis of Vzz. These counts move charge from anions to cations, so they compare only between sites with like neighbours, and to about 0.03 electron. A positive imbalance makes Vzz more positive, but uneven p orbitals, which aren't counted, often outweigh it."]}, "run_times": {"this_property": ["r²SCAN single point with electric field gradients, 2 runs (20 atoms): 21 s (324 k-points) and 47 s (704 k-points) on 16 vCPUs (AMD EPYC).", "r²SCAN single point (20 atoms, 324 k-points): 34 s on 16 vCPUs (AMD EPYC).", "Together these used 27 vCPU-minutes."]}}